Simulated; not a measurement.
{"formula": "Zr6MnSn2", "space_group": "P-62m", "property": "relaxed structure and formation energy", "method": {"name": "r²SCAN", "program": "dft", "known_error": "On magnetic metals in our tests, it missed measured formation enthalpies by 0.08 eV per atom and volumes by 2% on average. Its competing phases and elements may have used any of our builds. Put on one zero, their energies agreed within 0.13 meV per atom in nine of ten, but about one magnetic run in fifty ended in another state."}, "notes": ["A learned potential took the relaxation's first steps, and DFT finished it. No distortion of lower symmetry was looked for, except any that an order of spins or orbitals brings, so the crystal may be unstable against one.", "The values with spin–orbit coupling rest on a further run, with no atom moved and the spins started along c. All the others leave it out.", "The hull is built from a list of measured and predicted phases of these elements, in the same method. Most of those were relaxed by a learned potential and then loosely by DFT, which in a few left the potential's cell as it was.", "In our tests the cohesive energies of 22 transition metals missed by 0.4 eV per atom on average, and a compound carries its elements' errors in proportion.", "The states at the Fermi level are averaged over about 0.1 eV.", "A label such as Zr1 counts that element's sites, in the structure's order.", "Our list of phases has no other structure of this formula, so none was compared.", "r²SCAN puts grey tin, the reference for Sn, about 0.1 eV per atom too far below white tin, the metal (against the real difference in Mehl et al., arXiv:2010.07168). So a metal's formation energy can be about 0.1 eV too high for each Sn atom, as our fit to measured intermetallics also finds, with a wide scatter. That changes its energy above the hull only where elemental Sn is a competing phase.", "r²SCAN can give a metal moments that are too large, or that the real one lacks, and can choose the wrong order."], "values": {"formation_energy_eV_per_atom": -0.382, "energy_above_hull_meV_per_atom": 22, "cohesive_energy_eV_per_atom": 5.26, "band_gap_eV": 0.0, "states_at_fermi_level_per_eV_per_atom": 0.75, "unenhanced_sommerfeld_coefficient_mJ_per_K2_per_mol_of_atoms": 1.77, "density_g_per_cm3": 7.02, "volume_Å3_per_atom": 22.06, "magnetic_order": "ferromagnetic", "kind_of_order_is_decided_in_this_method": true, "net_moment_μB_per_formula_unit": 2.72, "formation_energy_with_spin_orbit_eV_per_atom": -0.384, "band_gap_with_spin_orbit_eV": 0.0, "states_at_fermi_level_with_spin_orbit_per_eV_per_atom": 0.74, "dimensions_of_bonding": 3, "is_polar": false, "nearest_neighbours_Å": {"Zr–Mn": 2.67, "Zr–Sn": 3.02}, "neighbours": {"Zr1": "4 Sn at 3.04 Å, 1 Mn at 3.10 Å and 8 Zr (4 at 3.30, 2 at 3.38 and 2 at 3.76 Å)", "Zr2": "2 Mn at 2.67 Å (89° apart), 2 Sn at 3.02 Å and 10 Zr at 3.29 to 3.76 Å", "Mn": "9 Zr (6 at 2.67 and 3 at 3.10 Å)", "Sn": "9 Zr (3 at 3.02 and 6 at 3.04 Å)"}, "shortest_distances_of_other_pairs_Å": {"Mn–Mn": 3.76, "Sn–Sn": 3.76}, "lowest_mixture_of_other_formulas": [{"formula": "Zr5Sn3", "space_group": "P6_3/mcm", "share_of_atoms": 0.593, "formation_energy_eV_per_atom": -0.633, "structure_is_from": "the Materials Project"}, {"formula": "Zr", "share_of_atoms": 0.241}, {"formula": "ZrMn2", "space_group": "P6_3/mmc", "share_of_atoms": 0.167, "formation_energy_eV_per_atom": -0.171, "structure_is_from": "the Materials Project"}], "energy_above_that_mixture_meV_per_atom": 22}, "structure": {"cell": {"a": 7.807, "c": 3.762}, "sites": [["Zr", "3f", 0.3971, 0, 0], ["Zr", "3g", 0.7569, 0, 0.5], ["Mn", "1a", 0, 0, 0], ["Sn", "2d", "1/3", "2/3", 0.5]], "relaxed_in": "r²SCAN", "before_relaxation": {"source": "a calculated one from the Open Quantum Materials Database", "space_group": "P-62m", "cell": {"a": 8.025, "c": 3.484}, "sites": [["Zr", "3f", 0.3905, 0, 0], ["Zr", "3g", 0.7574, 0, 0.5], ["Mn", "1a", 0, 0, 0], ["Sn", "2d", "1/3", "2/3", 0.5]]}}, "notes_on_the_results": {"notes": ["The formation energy is relative to ω-Zr (lower in r²SCAN than its usual form), antiferromagnetic δ-Mn (lower in r²SCAN than its usual form) and grey Sn."]}, "run_times": {"relaxation_and_ground_state": ["The learned potential PET-OMat, first guess at the structure, which DFT may not use (9 atoms): 10 s on 4 vCPUs (AMD EPYC).", "r²SCAN single point, 9 runs (9 atoms): from 14 s (250 k-points, light settings) to 53 s (624 k-points, spin-polarised) on 4 vCPUs (AMD EPYC), summing to 4.4 min.", "r²SCAN single point, 9 runs (spin-polarised): from 15 s (18 atoms, 5×5×5 k-mesh, light settings) to 1.7 min (36 atoms, 120 k-points, light settings) on 16 vCPUs (AMD EPYC), summing to 7.0 min.", "r²SCAN relaxation, 6 runs (spin-polarised): from 14 s (9 atoms, 250 k-points, 3 steps) to 3.9 min (36 atoms, 156 k-points, 4 steps) on 16 vCPUs (AMD EPYC), summing to 7.0 min.", "r²SCAN single point with band energies (9 atoms, 624 k-points, bands at 132 k-points, spin-polarised): 30 s on 16 vCPUs (AMD EPYC).", "r²SCAN single point with density of states (9 atoms, 128 k-points, 1,024-point k-mesh for the density of states, spin-polarised): 18 s on 16 vCPUs (AMD EPYC).", "r²SCAN+SOC single point with density of states (9 atoms, 128 k-points, 1,024-point k-mesh for the density of states): 38 s on 16 vCPUs (AMD EPYC).", "Together these used 4.4 vCPU-hours."]}}